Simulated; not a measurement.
{"material": "amorphous Co₇₈Hf₁₄Nb₈", "nominal_atomic_percent": {"Co": 78.0, "Hf": 14.0, "Nb": 8.0}, "how_its_cells_were_made": "The learned potential PET-OMat-S 1.0 cooled 4 melts of about 100 atoms (starting temperature 2000 to 2200 K) at 16 to 17 K/ps, with its pressure corrected to DFT's, to 45% of their starting temperature, and then to 300 K in a few ps. VASP, in r²SCAN at one k-point, with collinear spin from a ferromagnetic start, then relaxed each glass's atoms and volume at 0 K. So fast a quench leaves more disorder than a real glass has, and the composition may really crystallise or unmix.", "cell": "Number 3 of 4. One cell's values scatter about the glass's.", "atoms_in_the_cell": {"Co": 78, "Hf": 14, "Nb": 8}, "structure": {"method": "A learned potential's quench, relaxed in r²SCAN by VASP.", "cubic_cell_side_angstrom": 10.845, "positions_angstrom": {"Co": [[8.68, 7.39, 7.82], [10.62, 7.04, 1.88], [6.54, 6.15, 7.02], [8.01, 8.95, 9.73], [3.3, 9.4, 10.19], [9.15, 6.65, 4.0], [7.9, 1.94, 4.93], [9.73, 3.52, 10.13], [0.87, 1.71, 6.87], [10.8, 5.83, 5.87], [5.54, 0.59, 1.94], [8.96, 3.4, 1.55], [2.31, 6.02, 7.71], [0.73, 3.62, 5.15], [4.46, 5.12, 6.67], [1.86, 2.02, 1.56], [10.49, 1.85, 0.81], [7.6, 4.54, 10.62], [6.93, 6.62, 3.21], [7.04, 10.79, 3.85], [8.7, 9.72, 7.48], [9.55, 3.4, 6.4], [0.19, 6.91, 8.11], [5.06, 9.61, 5.62], [0.29, 0.26, 2.67], [9.02, 1.24, 6.92], [8.98, 10.45, 5.19], [9.89, 8.19, 5.9], [8.96, 1.13, 2.8], [1.41, 5.34, 10.11], [4.85, 6.35, 8.66], [6.02, 8.82, 3.32], [7.18, 3.43, 6.63], [3.01, 1.84, 8.13], [0.2, 5.22, 3.36], [6.77, 4.52, 2.03], [2.96, 3.97, 0.65], [2.51, 10.12, 6.32], [6.96, 2.35, 2.76], [0.47, 4.21, 1.1], [2.91, 10.82, 2.1], [3.92, 1.04, 6.08], [5.37, 8.15, 10.01], [1.36, 2.57, 10.07], [4.95, 2.89, 6.9], [10.39, 9.04, 9.01], [8.88, 5.64, 1.85], [4.42, 10.81, 3.83], [1.28, 8.9, 2.26], [7.41, 0.26, 8.87], [3.09, 7.02, 9.86], [7.07, 6.61, 9.36], [0.59, 7.47, 4.06], [8.5, 5.67, 6.0], [10.31, 1.48, 4.88], [0.13, 10.28, 6.87], [5.52, 1.87, 4.55], [2.16, 3.88, 3.02], [1.37, 7.96, 6.24], [8.05, 2.66, 8.64], [1.04, 7.81, 10.55], [0.06, 2.72, 2.96], [6.41, 8.69, 7.92], [0.6, 9.84, 4.62], [4.32, 5.53, 2.88], [4.96, 7.13, 4.67], [1.91, 8.64, 8.41], [8.5, 4.94, 8.24], [9.68, 8.56, 0.5], [9.36, 10.76, 0.57], [1.72, 0.09, 8.61], [5.61, 1.86, 8.87], [5.48, 3.23, 0.02], [5.9, 10.33, 10.46], [2.53, 3.54, 6.66], [6.15, 4.33, 8.69], [3.75, 3.43, 4.73], [7.32, 9.98, 1.48]], "Hf": [[5.07, 5.65, 0.4], [2.55, 5.76, 4.95], [2.18, 6.33, 1.72], [2.1, 1.37, 4.31], [4.38, 8.68, 1.51], [9.7, 6.21, 10.24], [7.53, 1.69, 0.26], [3.81, 1.21, 10.73], [7.26, 8.22, 5.5], [9.26, 9.1, 3.04], [10.11, 1.04, 9.11], [1.08, 10.41, 0.19], [0.41, 4.16, 8.06], [6.03, 4.65, 4.64]], "Nb": [[4.48, 2.99, 2.37], [4.03, 7.8, 6.87], [4.45, 10.37, 8.23], [6.6, 0.49, 6.56], [8.96, 4.0, 4.01], [2.95, 8.71, 4.15], [3.56, 4.03, 9.06], [7.32, 7.55, 1.0]]}}, "density": {"method": "The volume that VASP's r²SCAN gave after the learned potential's quench.", "known_error": "Against 31 measured amorphous metals it was 3% high on average, and its root-mean-square error in a change was 9%.", "g_per_cm3": 10.2}}